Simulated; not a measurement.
{"material": "amorphous SiO₂/largely crystalline HfO₂ with an oxide layer of 50% La and 50% Li", "family": "dipole layers between amorphous silica and largely crystalline hafnia", "design": {"dopant": "La", "codopant": "Li", "share": 50}, "added_cations_1e14_per_cm2": {"La": 3.63, "Li": 3.63}, "method": "Learned potentials made this structure. NEP89 quenched the two films, and PET-MAD relaxed them, and then, with every mass set to 25 u, melted the middle of the stack at 5000 K, held it at 3200 K for 4.5 ps, cooled it to 1400 K in 9 ps and then to 100 K, and relaxed it. r²SCAN at 500 eV (PAW, Γ point, dipole correction) then relaxed it for up to 12 steps, towards 0.12 eV/Å. Atoms tagged 0 stayed where the potentials put them, and those tagged 2 moved as one body. The undoped stacks' and crystalline oxides' values were calculated beforehand in the DFT code, with the same PAW files. A threshold shift is the vacuum step of a blank, which is the same stack with a layer of HfO₂, less this stack's.", "check_against_measurements": "This method missed its check: for six elements, differences between mean shifts were 0.32 V off, where 0.25 was allowed and predicting no change gives 0.44. That supports a large change's direction, and not its size. The other quantities are unchecked. No measured shift was compared for Li.", "limits": "There is no silicon channel, gate metal or fixed charge, and the layer was put at the interface by hand. The potentials have no explicit long-range electrostatics. PET-MAD's energies favour large dipoles more than r²SCAN's do, so it probably exaggerates differences between layers. The slab's free faces can set its gap. The melt's height is fixed by an assumed volume for each oxide, which the added thickness mostly repeats.", "note": "This is one small glass. Its step scatters from glass to glass by 0.6 to 1.2 V, depending on the layer, so only the mean of many is a prediction. A state's shares are as the DFT code divides it among the atoms, and another division would give other shares.", "zero_of_the_shifts": "The blank only adds HfO₂ to HfO₂, which should shift nothing, yet its vacuum step lies 0.26 ± 0.05 V from that of the stack with no layer, for an unknown cause. So the zero of these shifts is unsure by about that much, and those from the blank were mostly more negative than the measured ones.", "threshold_shift_of_all_cells_V": {"mean": -0.989, "standard_error": 0.079, "cells": 128, "mean_from_the_stack_with_no_layer": -0.724}, "r2SCAN": {"vacuum_step_hafnia_less_silica_eV": -0.405, "slab_gap_eV": 3.221, "highest_filled_state_shares": {"Si": 0.01, "O": 0.94, "Hf": 0.01, "Li": 0.01, "La": 0.03}, "lowest_empty_state_shares": {"Si": 0.42, "O": 0.56, "Hf": 0.0, "Li": 0.02, "La": 0.0}, "threshold_shift_V": -0.991, "largest_force_left_eV_per_angstrom": 0.072, "dopants": {"La": {"effective_coordination_number": 4.89, "oxygen_bond_angstrom": 2.403, "share_of_its_oxygens_on_Si": 0.44, "share_of_its_oxygens_on_Hf": 0.56}, "Li": {"effective_coordination_number": 2.85, "oxygen_bond_angstrom": 1.885, "share_of_its_oxygens_on_Si": 0.64, "share_of_its_oxygens_on_Hf": 0.36}}, "Si_O_Si_bridges": 41, "oxygens_on_one_Si": 13, "O_O_bonds": 0}, "structure_from_the_learned_potentials": {"cell_angstrom": [10.5, 10.5, 28.0], "elements": "Si O O Si O O O O O O O O O O Si O O O O Si O Si O Si O O O Si O O Si O Si Si O O O O O Si O O Si Si Si Si Si O O O O O O Si Si O O O Si Si Si Si O O O O O O Si Si O O O O Hf O O Hf Hf O O Hf O O O O O Hf Hf O O Hf Hf O O Hf O O O O O Hf O O O Hf Hf Hf O O Hf O O O Hf O O O O O O O O Hf O Hf Hf Hf Hf O O O O O O O O Hf Hf Hf Hf O O O O O Li La La O O Li La O O La O O Li Li", "tags": "1001111100110100100000001010110110011001000101000001100100111100111110012212212222211111122211212111212122211212122211221122112121112212122211111111111111111111", "positions_angstrom": [[5.393, 5.135, 9.675], [6.033, 1.217, 6.094], [3.886, 8.082, 8.41], [4.418, 6.89, 11.923], [3.648, 2.695, 12.266], [0.639, 6.279, 11.725], [9.848, 0.379, 9.891], [6.828, 4.57, 10.19], [4.447, 2.524, 7.82], [1.002, 2.716, 5.057], [4.341, 5.594, 12.902], [7.688, 2.332, 11.371], [8.086, 0.843, 7.779], [1.526, 7.911, 9.616], [3.244, 1.565, 8.35], [6.092, 9.52, 7.626], [2.92, 7.501, 11.792], [9.304, 9.105, 7.828], [6.905, 5.936, 5.822], [1.547, 9.244, 5.66], [5.449, 5.414, 8.072], [9.769, 4.477, 8.289], [0.288, 3.91, 7.189], [2.596, 6.413, 5.784], [4.157, 4.145, 10.15], [10.462, 9.365, 5.381], [8.743, 1.093, 13.438], [6.982, 0.121, 6.796], [7.351, 7.255, 14.863], [5.041, 6.495, 10.465], [2.14, 1.703, 5.672], [1.552, 3.928, 11.117], [6.645, 8.594, 15.489], [4.805, 9.402, 8.597], [7.857, 9.764, 5.728], [9.104, 3.271, 9.041], [5.214, 9.167, 15.015], [8.753, 5.523, 7.599], [1.642, 5.239, 5.186], [2.987, 3.25, 10.813], [5.622, 3.816, 5.921], [9.032, 7.354, 5.765], [8.516, 5.862, 6.035], [7.368, 1.299, 12.656], [4.952, 2.414, 6.27], [3.062, 1.106, 12.785], [9.152, 8.893, 6.193], [4.192, 6.049, 5.764], [2.104, 0.169, 5.12], [2.278, 7.878, 5.078], [9.487, 4.816, 5.174], [2.797, 1.968, 9.834], [1.572, 1.141, 12.213], [5.515, 5.344, 6.437], [2.284, 7.912, 8.161], [5.348, 9.538, 10.095], [2.138, 6.531, 7.338], [2.01, 1.713, 7.308], [9.161, 10.497, 8.585], [1.387, 7.685, 11.269], [0.262, 4.943, 10.907], [7.751, 3.988, 11.412], [3.814, 0.082, 8.188], [1.738, 9.137, 7.264], [0.147, 5.36, 9.368], [0.567, 8.799, 12.049], [5.332, 8.173, 12.356], [4.103, 0.047, 12.146], [5.39, 9.66, 11.72], [0.465, 4.179, 5.599], [3.65, 2.209, 5.322], [6.8, 10.376, 12.06], [7.345, 10.181, 22.877], [2.098, 3.17, 22.894], [7.592, 8.496, 18.746], [2.098, 10.174, 22.882], [4.541, 6.667, 22.943], [2.275, 8.457, 18.893], [5.97, 3.17, 21.403], [9.785, 3.174, 22.94], [7.345, 3.177, 22.87], [0.725, 10.175, 21.41], [9.787, 6.677, 22.934], [0.675, 3.508, 15.43], [1.162, 8.426, 17.278], [8.763, 10.317, 18.682], [7.014, 4.468, 12.775], [5.245, 3.767, 13.404], [7.751, 4.869, 18.774], [2.097, 6.677, 22.893], [4.541, 3.165, 22.938], [0.727, 3.176, 21.419], [2.36, 5.077, 18.896], [9.386, 1.538, 16.579], [10.11, 4.925, 21.125], [4.976, 6.544, 17.593], [2.134, 8.422, 20.931], [0.17, 6.702, 15.366], [6.342, 10.164, 19.312], [0.952, 6.672, 19.288], [7.382, 8.424, 20.926], [10.232, 6.726, 17.468], [10.108, 8.426, 21.119], [8.727, 6.677, 18.955], [2.137, 4.927, 20.938], [8.64, 8.425, 22.508], [3.389, 1.417, 22.516], [7.479, 1.396, 18.761], [3.925, 4.746, 17.727], [7.383, 4.932, 20.921], [2.399, 1.237, 18.782], [4.54, 10.167, 22.941], [6.208, 6.713, 19.285], [9.786, 10.175, 22.933], [8.636, 1.425, 22.504], [7.38, 1.426, 20.919], [0.315, 9.925, 15.286], [3.356, 9.947, 18.166], [10.109, 1.428, 21.12], [4.854, 1.418, 21.119], [1.256, 3.196, 19.116], [4.768, 3.802, 15.257], [4.859, 4.921, 21.128], [3.389, 8.417, 22.516], [6.232, 3.241, 19.204], [5.279, 3.217, 17.18], [8.637, 4.925, 22.508], [10.273, 10.182, 17.285], [5.971, 10.171, 21.408], [1.222, 5.149, 17.299], [1.23, 1.269, 17.214], [9.106, 8.391, 17.172], [2.133, 1.43, 20.931], [4.857, 8.419, 21.125], [7.782, 9.724, 15.297], [7.347, 6.676, 22.887], [8.825, 3.054, 18.814], [0.728, 6.676, 21.416], [5.976, 6.671, 21.413], [3.392, 4.918, 22.521], [10.392, 3.182, 17.315], [6.334, 8.156, 17.118], [3.868, 2.132, 17.954], [6.452, 5.062, 17.173], [0.956, 10.135, 19.292], [2.953, 1.001, 14.374], [7.71, 1.049, 15.561], [9.454, 8.374, 14.228], [2.085, 5.471, 15.214], [3.526, 6.863, 19.009], [6.171, 1.975, 13.502], [9.302, 2.132, 10.329], [0.356, 1.536, 14.345], [9.146, 4.923, 17.129], [3.595, 7.107, 16.202], [3.202, 9.537, 15.762], [9.362, 4.354, 11.525], [6.606, 1.739, 17.001], [7.7, 5.63, 15.736], [0.611, 10.433, 11.232]]}, "structure_after_r2SCAN": {"cell_angstrom": [10.5, 10.5, 28.0], "elements": "Si O O Si O O O O O O O O O O Si O O O O Si O Si O Si O O O Si O O Si O Si Si O O O O O Si O O Si Si Si Si Si O O O O O O Si Si O O O Si Si Si Si O O O O O O Si Si O O O O Hf O O Hf Hf O O Hf O O O O O Hf Hf O O Hf Hf O O Hf O O O O O Hf O O O Hf Hf Hf O O Hf O O O Hf O O O O O O O O Hf O Hf Hf Hf Hf O O O O O O O O Hf Hf Hf Hf O O O O O Li La La O O Li La O O La O O Li Li", "tags": "1001111100110100100000001010110110011001000101000001100100111100111110012212212222211111122211212111212122211212122211221122112121112212122211111111111111111111", "positions_angstrom": [[5.438, 5.218, 9.666], [6.033, 1.217, 6.094], [3.886, 8.082, 8.41], [4.495, 6.961, 11.911], [3.841, 2.809, 12.129], [0.675, 6.373, 11.674], [9.883, 0.406, 9.863], [6.89, 4.669, 10.118], [4.447, 2.524, 7.82], [1.002, 2.716, 5.057], [4.429, 5.664, 12.888], [7.663, 2.435, 11.27], [8.086, 0.843, 7.779], [1.554, 7.925, 9.608], [3.244, 1.565, 8.35], [6.092, 9.52, 7.626], [2.971, 7.54, 11.811], [9.304, 9.105, 7.828], [6.905, 5.936, 5.822], [1.547, 9.244, 5.66], [5.449, 5.414, 8.072], [9.769, 4.477, 8.289], [0.288, 3.91, 7.189], [2.596, 6.413, 5.784], [4.165, 4.27, 10.057], [10.462, 9.365, 5.381], [9.122, 1.115, 12.94], [6.982, 0.121, 6.796], [7.645, 7.844, 14.726], [5.117, 6.582, 10.454], [2.14, 1.703, 5.672], [1.636, 4.033, 11.117], [6.911, 9.184, 15.315], [4.805, 9.402, 8.597], [7.857, 9.764, 5.728], [9.105, 3.291, 9.065], [5.493, 9.692, 14.758], [8.753, 5.523, 7.599], [1.642, 5.239, 5.186], [3.056, 3.349, 10.75], [5.622, 3.816, 5.921], [9.032, 7.354, 5.765], [8.516, 5.862, 6.035], [7.573, 1.359, 12.56], [4.952, 2.414, 6.27], [3.197, 1.307, 12.708], [9.152, 8.893, 6.193], [4.192, 6.049, 5.764], [2.104, 0.169, 5.12], [2.278, 7.878, 5.078], [9.487, 4.816, 5.174], [2.812, 2.049, 9.808], [1.704, 1.296, 12.168], [5.515, 5.344, 6.437], [2.284, 7.912, 8.161], [5.345, 9.582, 10.097], [2.138, 6.531, 7.338], [2.01, 1.713, 7.308], [9.165, 10.5, 8.586], [1.454, 7.76, 11.251], [0.327, 5.019, 10.881], [7.819, 4.073, 11.321], [3.814, 0.082, 8.188], [1.738, 9.137, 7.264], [0.171, 5.376, 9.332], [0.67, 8.923, 11.986], [5.38, 8.254, 12.356], [4.17, 0.141, 12.163], [5.451, 9.744, 11.724], [0.465, 4.179, 5.599], [3.65, 2.209, 5.322], [6.866, 10.482, 12.005], [7.741, 10.834, 22.724], [2.493, 3.823, 22.742], [7.926, 9.128, 18.567], [2.494, 10.828, 22.73], [4.937, 7.32, 22.791], [2.626, 9.101, 18.748], [6.366, 3.823, 21.25], [10.181, 3.827, 22.788], [7.741, 3.83, 22.718], [1.121, 10.828, 21.258], [10.182, 7.33, 22.782], [0.951, 4.108, 15.21], [1.505, 9.056, 17.13], [9.122, 10.958, 18.51], [7.108, 4.616, 12.678], [5.429, 3.822, 13.378], [8.111, 5.532, 18.607], [2.493, 7.33, 22.74], [4.937, 3.818, 22.786], [1.123, 3.829, 21.267], [2.686, 5.707, 18.73], [9.68, 2.163, 16.341], [10.506, 5.578, 20.972], [5.311, 7.152, 17.425], [2.53, 9.076, 20.778], [0.54, 7.334, 15.207], [6.715, 10.795, 19.157], [1.322, 7.314, 19.117], [7.778, 9.077, 20.773], [10.592, 7.361, 17.287], [10.504, 9.079, 20.966], [9.099, 7.329, 18.785], [2.532, 5.58, 20.785], [9.036, 9.078, 22.355], [3.785, 2.07, 22.363], [7.855, 2.027, 18.637], [4.252, 5.375, 17.569], [7.779, 5.586, 20.769], [2.695, 1.886, 18.649], [4.936, 10.82, 22.788], [6.585, 7.347, 19.109], [10.182, 10.828, 22.781], [9.032, 2.078, 22.352], [7.776, 2.079, 20.766], [0.625, 10.534, 15.146], [3.657, 10.604, 17.962], [10.505, 2.081, 20.968], [5.25, 2.071, 20.966], [1.586, 3.848, 18.985], [5.07, 4.102, 15.201], [5.255, 5.574, 20.975], [3.785, 9.07, 22.364], [6.634, 3.907, 19.081], [5.616, 3.826, 17.165], [9.033, 5.578, 22.355], [10.622, 10.812, 17.135], [6.367, 10.824, 21.256], [1.532, 5.726, 17.139], [1.512, 1.969, 17.081], [9.441, 9.032, 16.987], [2.529, 2.083, 20.778], [5.253, 9.072, 20.973], [8.012, 10.345, 15.131], [7.743, 7.329, 22.734], [9.193, 3.695, 18.619], [1.124, 7.329, 21.263], [6.372, 7.324, 21.26], [3.788, 5.571, 22.368], [10.722, 3.814, 17.137], [6.619, 8.799, 16.95], [4.234, 2.829, 18.083], [6.778, 5.669, 17.017], [1.302, 10.767, 19.139], [3.182, 1.489, 14.289], [7.808, 1.629, 15.478], [9.708, 8.971, 14.105], [2.404, 6.007, 14.985], [3.878, 7.517, 18.815], [6.559, 2.113, 13.589], [9.36, 2.143, 10.37], [0.513, 2.098, 14.194], [9.465, 5.581, 16.94], [3.94, 7.635, 15.989], [3.488, 10.02, 15.61], [9.444, 4.394, 11.504], [6.903, 2.33, 16.924], [8.01, 6.204, 15.583], [0.561, 10.62, 11.333]]}, "run_times": ["melt and quench of 2 cells with the learned potential PET-MAD, 64 runs (160 atoms): 3,018 to 5,734 s each on 4 vCPUs (AMD EPYC, Intel Xeon).", "r²SCAN relaxation, 128 runs (160 atoms): 147 to 932 s each on 16 vCPUs (AMD EPYC, Intel Xeon).", "HSE06 single point, 4 runs (160 atoms): 391 to 880 s each on 16 vCPUs (AMD EPYC, Intel Xeon)."]}